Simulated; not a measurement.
{"formula": "WMoRhPt", "space_group": "Pmmm", "property": "electric field gradients and quadrupole couplings", "method": {"name": "r²SCAN", "program": "dft", "known_error": "These runs use's own PAW data, which differ from the ground state's."}, "notes": ["The gradients are for atoms at rest. Vzz is the tensor's principal value of largest size. A coupling is the size of eQVzz/h, for the isotope's tabulated quadrupole moment Q (Stone, IAEA, INDC(NDS)-0833, 2021).", "Spin–orbit coupling is left out, which can move the gradients at and beside W and Pt. In our tests it moved some heavy elements' by next to nothing, and Bi's in Bi₂Se₃ by over half.", "We haven't compared a gradient at W and Pt with measurement, so the known error doesn't cover it."], "caution": "Some of these results are doubtful; see the notes after them.", "structure": {"cell": {"a": 3.839, "b": 3.843, "c": 4.03}, "sites": [["W", "1a", 0, 0, 0], ["Mo", "1f", 0.5, 0.5, 0], ["Rh", "1d", 0.5, 0, 0.5], ["Pt", "1g", 0, 0.5, 0.5]], "relaxed_in": "r²SCAN", "starting_structure": "a calculated one from the Alexandria database"}, "values": {"sites": {"W": {"Vzz_1e21_V_per_m2": 2.18, "asymmetry": 0.42}, "Mo": {"Vzz_1e21_V_per_m2": 0.86, "asymmetry": 0.51, "isotope": "95Mo", "quadrupole_coupling_size_MHz": 0.459, "highest_NQR_line_MHz": 0.132}, "Rh": {"Vzz_1e21_V_per_m2": -3.49, "asymmetry": 0.29}, "Pt": {"Vzz_1e21_V_per_m2": -8.03, "asymmetry": 0.2, "Vzz_axis": "along c"}}}, "ground_state": {"method": "r²SCAN", "program": "dft", "energy_above_hull_meV_per_atom": 41, "magnetic_order": "none"}, "notes_on_the_results": {"notes": ["By Löwdin's projections in the DFT code, Pt's d orbitals hold 8.77 electrons, and dxy + dx²−y² − (dxz + dyz)/2 − dz² is +0.01, with z along the axis of Vzz. These counts move charge from anions to cations, so they compare only between sites with like neighbours, and to about 0.03 electron. A positive imbalance makes Vzz more positive, but uneven p orbitals, which aren't counted, often outweigh it.", "The gradient at Pt is what is left of large parts that cancel.", "At W, Mo and Rh, a coarser mesh of k-points may change the gradient by up to a quarter, or by 0.04 × 10²¹ V/m² where it is small."]}, "run_times": {"this_property": ["r²SCAN single point with electric field gradients (4 atoms, 16,758 k-points): 2.2 min on 4 vCPUs (Intel Xeon).", "r²SCAN single point with electric field gradients on a coarser k-mesh as a check (4 atoms, 6,300 k-points): 85 s on 4 vCPUs (Intel Xeon).", "r²SCAN single point (4 atoms, 3,456 k-points): 38 s on 4 vCPUs (AMD EPYC).", "Together these used 17 vCPU-minutes."]}}